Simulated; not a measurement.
{"formula": "Zr3Au2Zn", "space_group": "P4/mmm", "property": "Mössbauer parameters", "of": {"nucleus": "197Au"}, "method": {"name": "r²SCAN", "program": "dft", "known_error": "Those of linear gold(I) were 11 to 38% too small, and those of square-planar gold(III) up to 1.9 mm/s off, most of all where the measured one is near zero. These runs use the DFT code's usual PAW data, as the ground state did."}, "notes": ["The hyperfine field rests on the calculated magnetic order, leaves out its orbital and dipolar parts, which can be as large, and isn't given as a value. It has hardly been tested at this nucleus, and may be several times off.", "Spin–orbit coupling is left out, which can move the gradients at and beside Au. In our tests it moved some heavy elements' by next to nothing, and Bi's in Bi₂Se₃ by over half.", "The gradients are those of the magnetic state, whose order, uneven filling of the orbitals or slight distortion can give a site a gradient or an asymmetry that the structure's symmetry forbids.", "The line was fitted to shifts from −1.47 to +2.45 mm/s, so one outside that range may be further off.", "The remaining notes are on the crystal's structure and ground state.", "r²SCAN can give a metal moments that are too large, or that the real one lacks, and can choose the wrong order."], "caution": "The crystal's structure or ground state is in some doubt; see the notes after the results.", "values": {"sites": {"Au": {"isomer_shift_mm_per_s": null, "quadrupole_splitting_mm_per_s": -1.18, "Vzz_1e21_V_per_m2": -11.1, "asymmetry": 0, "Vzz_axis": "along c", "contact_hyperfine_field_T": null}}}, "structure": {"cell": {"a": 3.387, "c": 10.209}, "sites": [["Zr", "1a", 0, 0, 0], ["Zr", "2g", 0, 0, 0.3407], ["Au", "2h", 0.5, 0.5, 0.183], ["Zn", "1d", 0.5, 0.5, 0.5]], "relaxed_in": "r²SCAN", "starting_structure": "a calculated one from the Alexandria database"}, "ground_state": {"method": "r²SCAN", "program": "dft", "energy_above_hull_meV_per_atom": 65, "magnetic_order": "antiferromagnetic", "kind_of_order_is_decided_in_this_method": false}, "notes_on_the_results": {"notes": ["The parameters are for atoms at rest. Velocities are for the γ ray of 77.3 keV. The splitting has the sign of eQVzz, for the ground level's tabulated quadrupole moment Q of +547 mb (Stone, IAEA, INDC(NDS)-0833, 2021).", "At Au the isomer shift comes out as +5.51 mm/s.", "At Au the calculation gives a contact hyperfine field of size 34.9 T.", "By Löwdin's projections in the DFT code, Au's d orbitals hold 9.54 electrons, and dxy + dx²−y² − (dxz + dyz)/2 − dz² is 0.00, with z along the axis of Vzz. These counts move charge from anions to cations, so they compare only between sites with like neighbours, and to about 0.03 electron. A positive imbalance makes Vzz more positive, but uneven p orbitals, which aren't counted, often outweigh it.", "The isomer shift is against a source in Pt, from the density at the nucleus by a straight line that is fitted to the measured shifts of 12 sites. It misses those by nearly a fifth of their range, so the shift isn't given as a value.", "The remaining notes are on the crystal's structure and ground state.", "The magnetic order is undecided, since the lowest states are too close to rank with confidence."]}, "run_times": {"this_property": ["r²SCAN single point with electric field gradients (12 atoms, 784 k-points, spin-polarised): 2.8 min on 4 vCPUs (Intel Xeon).", "r²SCAN single point with electric field gradients on a coarser k-mesh as a check (12 atoms, 484 k-points, spin-polarised): 87 s on 4 vCPUs (Intel Xeon).", "r²SCAN single point (12 atoms, 484 k-points, spin-polarised): 27 s on 16 vCPUs (AMD EPYC).", "Together these used 24 vCPU-minutes."]}}